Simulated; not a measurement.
{"property": "binding energies and charge levels of a defect pair", "host": "hafnon, HfSiO₄", "formula": "HfSiO4", "space_group": "I4_1/amd", "defect": "Al on a site of Si next to Si on a site of Hf", "symbol": "Al_Si–Si_Hf", "method": "The defects' values and the gaps are calculated by DFT, and not measured. The main ones are the hybrid HSE06's, with PBE0's and r²SCAN's beside them where those were obtained. The program is the DFT code, a plane-wave PAW code, at 420 eV, with one mean-value k-point in each supercell. In every functional the cell is held at r²SCAN's lattice, and the host's sites and the distances between them are r²SCAN's. At each charge r²SCAN relaxed many starts in the small cell (sites, bonds made or broken, spins and random moves), and the best of those in the main cell. HSE06 then relaxed the best few at the charges that might be stable, with further starts where a carrier might settle on one atom. PBE0, whose gap is wider, relaxed HSE06's lowest states again. Charged cells have Kumagai and Oba's correction (Phys. Rev. B 89, 195205), by our own code, with the static permittivity. Band edges are the perfect crystal's in the same functional, a hybrid's from a coarse mesh plus r²SCAN's change to a fine one, and they aren't shifted to the measured gap. As a check of the size, r²SCAN's lowest structures were relaxed again in the large cell. There is no spin–orbit coupling, dispersion term or vibrational energy. Each run's spin is collinear and fixed. Open shells with no net spin were tried only on dangling bonds in a covalent crystal, or where some moments had turned over by themselves. Holes on separate anions were mostly tried only with parallel spins, so their net spin is undecided.", "known_error": "Against 60 measured levels of pairs, most of them in Si and none a deep one in an oxide, this method's HSE06 missed by 0.09 eV on average and by at most 0.42, so close levels or spins may be in the wrong order, and 14 of the 60 came out metastable or at or beyond a band's edge. Against 18 measured binding energies HSE06 missed by 0.21 eV on average and by at most 0.74, nearly always binding too strongly. Other functionals' values weren't checked against measurements. Levels in wide-gap oxides and nitrides are probably less sure, since they move with the share of exact exchange. The large cell moved about 95% of r²SCAN's levels and bindings by 0.09 eV or less, though it tends to move a layered host's further. Searching 61 defects again, with three times the random moves, found a lower state in HSE06 for 5 of them, by 0.2 to 0.5 eV, and at 7 of 183 stable charges.", "definitions": "The two parts are nearest neighbours of their kinds of site, and an interstitial lies beside its partner or on an atom beside it. A binding energy is the separate parts' energy less the pair's, so it's positive where they attract. At a fixed charge the parts share it in the cheapest way that their counted states allow, which may leave a hole (h⁺) or an electron (e⁻) to the crystal. At a given Fermi level each has its own stable charge, and electrons come and go at that level. A neutral defect is the lowest of its neutral state and its charged ones with their carriers given to the crystal, at the band's edge or self-trapped. Each charge has the lowest sites, shape and spin that were found for it, so a level may join states on unlike sites. Levels are thermodynamic. Stable charges, structures and unlabelled values are HSE06's. A level at or just beyond an edge is of a localised state, and may lie inside the real gap, above all where HSE06's is too narrow. Another functional's values are for the same charges, from its own valence band, and may lie outside its own gap. They're left out where no such state was obtained in it, or its lowest isn't counted. A state isn't counted if a carrier has over 30% of its weight spread on the far half of the atoms, so shallow, hydrogen-like levels are missing, and such a donor or acceptor shows as charged across the gap. Nor is one in which the host breaks down at an extreme charge, by joining its anions with more holes than the parts bring or by further atoms leaving their sites, though most that have a milder charge's shape do count, as do most pairs with v_O at +2. Such states weren't searched in full. A state's energy is its cell's less the perfect cell's, with its electrons exchanged at the valence band's top and no reservoir for its atoms. Its nearest atoms are in Å from its middle. An atom's moment is the spin in its share of the cell, which can be a neighbour's dangling bond's. A small v is a vacancy.", "notes_with_values_in_HSE06_unless_they_name_another_method": ["Some of these results are doubtful; see the notes after them."], "band_gap_eV": {"HSE06": 7.24, "PBE0": 8.02, "r2SCAN": 6.0}, "binding_energies": {"at_fixed_charge": [{"reaction": "Al_Si(0) + Si_Hf(+2) → Al_Si–Si_Hf(+2)", "doubt": "Undecided, since in HSE06 it would move by -0.3 eV with the rearranged states that aren't counted.", "binding_eV": {"HSE06": 0.78, "PBE0": 0.78, "r2SCAN": 0.72, "r2SCAN_in_the_large_cell": 0.75}}, {"reaction": "Al_Si(0) + Si_Hf(+1) → Al_Si–Si_Hf(+1)", "doubt": "Undecided, since in HSE06 it would move by +0.6 eV with the rearranged states that aren't counted.", "binding_eV": {"HSE06": 0.95, "PBE0": 0.96, "r2SCAN": 0.97, "r2SCAN_in_the_large_cell": 0.92}}, {"reaction": "Al_Si(0) + Si_Hf(0) → Al_Si–Si_Hf(0)", "binding_eV": {"HSE06": 1.04, "PBE0": 1.03, "r2SCAN": 0.83, "r2SCAN_in_the_large_cell": 0.8}}, {"reaction": "Al_Si(-1) + Si_Hf(0) → Al_Si–Si_Hf(-1)", "binding_eV": {"HSE06": 0.69, "PBE0": 0.69, "r2SCAN": 0.65, "r2SCAN_in_the_large_cell": 0.62}}, {"reaction": "Al_Si(-1) + Si_Hf(-1) → Al_Si–Si_Hf(-2)", "binding_eV": {"HSE06": 0.28, "PBE0": 0.28, "r2SCAN": 0.27, "r2SCAN_in_the_large_cell": 0.27}}, {"reaction": "Al_Si(-1) + Si_Hf(-2) → Al_Si–Si_Hf(-3)", "binding_eV": {"HSE06": -0.27, "PBE0": -0.27, "r2SCAN": -0.23, "r2SCAN_in_the_large_cell": -0.22}}], "by_fermi_level_in_HSE06": [{"fermi_level": "the valence band's top", "reaction": "Al_Si(+1) + Si_Hf(+2) + e⁻ → Al_Si–Si_Hf(+2)", "binding_eV": {"HSE06": 0.59}}, {"fermi_level": "mid-gap", "reaction": "Al_Si(-1) + Si_Hf(0) → Al_Si–Si_Hf(-1)", "binding_eV": {"HSE06": 0.69}}, {"fermi_level": "the conduction band's bottom", "reaction": "Al_Si(-1) + Si_Hf(-2) → Al_Si–Si_Hf(-3)", "binding_eV": {"HSE06": -0.27}}], "between_neutral_defects_in_HSE06": {"binding_eV": {"HSE06": 1.04}, "with_their_carriers_in_the_crystal": []}, "further_apart_in_r2SCAN": {"charge": -1, "about": "Some pairings beyond nearest neighbours, on the nearest pair's kinds of site, each relaxed once at its spin, with no search. A negative energy means that it's bound more strongly.", "pairings": [{"sites_apart_Å": 4.65, "energy_above_the_nearest_pair_eV": {"r2SCAN": 0.58}}]}}, "stable_charges_in_HSE06": [2, 1, 0, -1, -2, -3], "charge_transition_levels": [{"transition": "(+2/+1)", "above_valence_band_eV": {"HSE06": 0.21, "PBE0": 0.6, "r2SCAN": -0.57, "r2SCAN_in_the_large_cell": -0.5}, "below_conduction_band_in_HSE06_eV": 7.03}, {"transition": "(+1/0)", "above_valence_band_eV": {"HSE06": 0.52, "PBE0": 0.91, "r2SCAN": 0.22, "r2SCAN_in_the_large_cell": 0.21}, "below_conduction_band_in_HSE06_eV": 6.72}, {"transition": "(0/-1)", "above_valence_band_eV": {"HSE06": 0.99, "PBE0": 1.38, "r2SCAN": 0.33, "r2SCAN_in_the_large_cell": 0.35}, "below_conduction_band_in_HSE06_eV": 6.25}, {"transition": "(-1/-2)", "above_valence_band_eV": {"HSE06": 5.6, "PBE0": 5.99, "r2SCAN": 4.71, "r2SCAN_in_the_large_cell": 4.69}, "below_conduction_band_in_HSE06_eV": 1.64}, {"transition": "(-2/-3)", "above_valence_band_eV": {"HSE06": 5.94, "PBE0": 6.34, "r2SCAN": 5.29, "r2SCAN_in_the_large_cell": 5.25}, "below_conduction_band_in_HSE06_eV": 1.3}], "parts_alone": {"Al_Si": {"stable_charges_in_HSE06": [1, 0, -1], "charge_transition_levels": [{"transition": "(+1/0)", "above_valence_band_eV": {"HSE06": 0.19, "PBE0": 0.58}, "below_conduction_band_in_HSE06_eV": 7.05}, {"transition": "(0/-1)", "above_valence_band_eV": {"HSE06": 0.64, "PBE0": 1.03, "r2SCAN": 0.15, "r2SCAN_in_the_large_cell": 0.17}, "below_conduction_band_in_HSE06_eV": 6.6}]}, "Si_Hf": {"stable_charges_in_HSE06": [2, 1, 0, -1, -2], "charge_transition_levels": [{"transition": "(+2/+1)", "above_valence_band_eV": {"HSE06": 0.39, "PBE0": 0.78, "r2SCAN": -0.32, "r2SCAN_in_the_large_cell": -0.33}, "below_conduction_band_in_HSE06_eV": 6.85}, {"transition": "(+1/0)", "above_valence_band_eV": {"HSE06": 0.61, "PBE0": 0.99, "r2SCAN": 0.08, "r2SCAN_in_the_large_cell": 0.09}, "below_conduction_band_in_HSE06_eV": 6.63}, {"transition": "(0/-1)", "above_valence_band_eV": {"HSE06": 5.2, "PBE0": 5.59, "r2SCAN": 4.33, "r2SCAN_in_the_large_cell": 4.34}, "below_conduction_band_in_HSE06_eV": 2.04}, {"transition": "(-1/-2)", "above_valence_band_eV": {"HSE06": 5.39, "PBE0": 5.79, "r2SCAN": 4.79, "r2SCAN_in_the_large_cell": 4.76}, "below_conduction_band_in_HSE06_eV": 1.85}]}}, "states": [{"method": "HSE06", "charge": 2, "stable_for_fermi_levels_eV": [0.0, 0.21], "net_spin_μB": 3, "structure": "One Si lies 0.78 Å from an 8-fold site of Hf, with 5 O at 1.67 to 1.90 Å and 1 Si at 2.50 Å. One Al lies on a 4-fold site of Si, with 4 O at 1.71 to 1.82 Å. Those two atoms are 3.40 Å apart. Its largest moments, in μB, are 0.87 on O, 0.86 on O and 0.74 on O.", "energy_eV": {"HSE06": 15192.306}, "of_which_Kumagai_Oba_correction_eV": 0.103, "nearest_atoms": ["Si 0.08 1.35 1.03", "Al -0.08 -1.35 -1.03", "O 0.04 -0.05 0.12", "O 0.06 0.47 2.48", "O -1.17 -1.46 -2.35", "O 0.07 -2.70 0.03", "O 1.80 1.66 0.87", "O -1.66 1.69 0.81", "O 1.32 -1.46 -2.20", "O 0.06 2.82 2.24", "Si 0.07 1.77 3.49", "O 0.07 3.77 -0.13", "Hf 0.08 -1.67 1.91", "O -1.21 1.87 -1.82"], "next_state_found": {"method": "HSE06", "higher_by_eV": {"HSE06": 0.0}, "net_spin_μB": 1, "structure": "One Si lies 0.78 Å from an 8-fold site of Hf, with 5 O at 1.67 to 1.89 Å and 1 Si at 2.50 Å. One Al lies on a 4-fold site of Si, with 4 O at 1.71 to 1.82 Å. Those two atoms are 3.40 Å apart. Its largest moments, in μB, are 0.87 on O, -0.86 on O and 0.74 on O. With opposed moments it may be a broken-symmetry stand-in, in which case the true spin state and the gaps to other spins may differ."}}, {"method": "HSE06", "charge": 1, "stable_for_fermi_levels_eV": [0.21, 0.52], "net_spin_μB": 2, "structure": "One Al lies 0.45 Å from a 4-fold site of Si, with 4 O at 1.71 to 1.83 Å. One Si lies 0.46 Å from an 8-fold site of Hf, with 6 O at 1.77 to 1.92 Å and 1 Si at 2.61 Å. Those two atoms are 3.54 Å apart. Its largest moments, in μB, are 0.84 on O, 0.51 on O and 0.44 on O.", "energy_eV": {"HSE06": 15192.518}, "of_which_Kumagai_Oba_correction_eV": -0.066, "nearest_atoms": ["Al -1.51 -0.08 0.93", "Si 1.51 0.08 -0.93", "O -1.81 -1.16 2.22", "O -2.83 0.09 -0.18", "O 0.11 -0.03 0.15", "O 2.53 0.10 -2.41", "O -1.74 1.33 2.07", "O 1.43 1.92 -0.95", "O 1.49 -1.76 -0.95", "O 3.16 0.09 -0.11", "O 0.20 0.09 -2.34", "Si 1.32 0.11 -3.53", "O 1.28 -1.12 1.60"], "next_state_found": {"method": "HSE06", "higher_by_eV": {"HSE06": 0.05}, "net_spin_μB": 2, "structure": "One Si lies 0.79 Å from an 8-fold site of Hf, with 5 O at 1.67 to 1.92 Å and 1 Si at 2.51 Å. One Al lies on a 4-fold site of Si, with 4 O at 1.73 to 1.78 Å. Those two atoms are 3.44 Å apart. Its largest moments, in μB, are 0.87 on O and 0.74 on O."}}, {"method": "HSE06", "charge": 0, "stable_for_fermi_levels_eV": [0.52, 0.99], "net_spin_μB": 1, "structure": "One Al lies 0.32 Å from a 4-fold site of Si, with 4 O at 1.73 to 1.87 Å. One Si lies 0.45 Å from an 8-fold site of Hf, with 6 O at 1.78 to 1.92 Å and 1 Si at 2.61 Å. Those two atoms are 3.63 Å apart. Its largest moments, in μB, are 0.52 on O and 0.44 on O.", "energy_eV": {"HSE06": 15193.042}, "of_which_Kumagai_Oba_correction_eV": 0, "nearest_atoms": ["Al -1.54 0.00 0.96", "Si 1.54 0.00 -0.96", "O -1.75 -1.24 2.15", "O -1.74 1.26 2.13", "O -2.81 0.01 -0.24", "O 0.12 -0.08 0.10", "O 2.58 0.01 -2.45", "O 1.48 1.83 -0.99", "O 1.52 -1.84 -0.99", "O 3.21 0.01 -0.15", "O 0.24 0.00 -2.38", "Si 1.37 0.01 -3.57", "O 1.32 -1.20 1.54"], "next_state_found": {"method": "HSE06", "higher_by_eV": {"HSE06": 0.14}, "net_spin_μB": 1, "structure": "One Si lies 0.78 Å from an 8-fold site of Hf, with 5 O at 1.67 to 1.96 Å and 1 Si at 2.52 Å. One Al lies on a 4-fold site of Si, with 4 O at 1.73 to 1.78 Å. Those two atoms are 3.42 Å apart. Its largest moments, in μB, are 0.86 on O."}}, {"method": "HSE06", "charge": -1, "stable_for_fermi_levels_eV": [0.99, 5.6], "net_spin_μB": 0, "structure": "One Al lies on a 4-fold site of Si, with 4 O at 1.74 to 1.78 Å. One Si lies 0.71 Å from an 8-fold site of Hf, with 5 O at 1.69 to 1.90 Å and 1 Si at 2.53 Å. Those two atoms are 3.45 Å apart.", "energy_eV": {"HSE06": 15194.032}, "of_which_Kumagai_Oba_correction_eV": 0.308, "nearest_atoms": ["Al -1.38 0.00 1.04", "Si 1.38 0.00 -1.04", "O -0.10 0.00 -0.20", "O 0.46 0.00 -2.51", "O -1.50 -1.25 2.24", "O -1.50 1.24 2.25", "O -2.71 0.00 -0.10", "O 1.64 -1.75 -0.92", "O 1.64 1.76 -0.92", "O 2.79 0.00 -2.31", "Si 1.73 0.00 -3.54", "O 3.77 0.00 -0.05"], "next_state_found": {"method": "HSE06", "higher_by_eV": {"HSE06": 0.25}, "net_spin_μB": 0, "structure": "One Si lies 0.66 Å from an 8-fold site of Hf, with 5 O at 1.69 to 1.82 Å and 1 Al at 2.54 Å. One Al lies on a 4-fold site of Si, with 4 O at 1.69 to 1.75 Å and 1 Si at 2.54 Å. Those two atoms are 2.54 Å apart."}}, {"method": "HSE06", "charge": -2, "stable_for_fermi_levels_eV": [5.6, 5.94], "net_spin_μB": 1, "structure": "One Si lies 0.63 Å from an 8-fold site of Hf, with 3 O at 1.67 to 1.76 Å. One Al lies on a 4-fold site of Si, with 4 O at 1.72 to 1.75 Å. Those two atoms are 3.34 Å apart. Its largest moments, in μB, are 0.61 on Si.", "energy_eV": {"HSE06": 15199.632}, "of_which_Kumagai_Oba_correction_eV": 0.849, "nearest_atoms": ["Si -0.13 -1.40 0.91", "Al 0.13 1.40 -0.91", "O 0.03 0.16 0.33", "O -1.12 1.42 -2.09", "O 1.39 1.39 -2.08", "O 0.15 2.66 0.28", "O -1.85 -1.70 1.03", "O 0.07 -0.71 2.52", "O 2.26 -1.78 0.97", "O 0.10 -3.18 2.67", "O -1.15 -1.81 -1.47", "O 0.12 -4.05 0.22", "Si 0.14 -1.93 3.62", "O 1.46 -1.82 -1.54"], "next_state_found": {"method": "HSE06", "higher_by_eV": {"HSE06": 0.17}, "net_spin_μB": 1, "structure": "One Al lies on a 4-fold site of Si, with 4 O at 1.72 to 1.75 Å. One Si lies 0.60 Å from an 8-fold site of Hf, with 3 O at 1.67 to 1.81 Å. Those two atoms are 3.24 Å apart. Its largest moments, in μB, are 0.61 on Si."}}, {"method": "HSE06", "charge": -3, "stable_for_fermi_levels_eV": [5.94, 7.24], "net_spin_μB": 0, "structure": "One Si lies 0.46 Å from an 8-fold site of Hf, with 3 O at 1.75 to 2.02 Å. One Al lies on a 4-fold site of Si, with 4 O at 1.72 to 1.73 Å. Those two atoms are 3.34 Å apart.", "energy_eV": {"HSE06": 15205.574}, "of_which_Kumagai_Oba_correction_eV": 1.707, "nearest_atoms": ["Si 1.45 -0.08 -0.82", "Al -1.45 0.08 0.82", "O -1.45 -1.16 2.02", "O -1.41 1.35 1.99", "O -2.72 0.11 -0.35", "O -0.25 -0.04 -0.42", "O 1.66 -2.05 -1.05", "O 0.62 0.03 -2.67", "O 1.77 2.35 -1.03", "O 1.78 -1.23 1.46", "O 3.21 0.08 -2.85", "O 4.10 0.09 -0.31", "O 1.80 1.44 1.49", "Si 1.87 0.09 -3.69"]}, {"method": "HSE06", "charge": -4, "stable_for_fermi_levels_eV": null, "net_spin_μB": 1, "structure": "One Si lies 0.61 Å from an 8-fold site of Hf, with 2 O at 1.74 to 1.82 Å and 1 Si at 2.43 Å. One Al lies on a 4-fold site of Si, with 4 O at 1.73 to 1.78 Å. Those two atoms are 3.38 Å apart. Its largest moments, in μB, are 0.51 on Si and 0.12 on Si.", "energy_eV": {"HSE06": 15213.388}, "of_which_Kumagai_Oba_correction_eV": 2.611}, {"method": "HSE06", "charge": -5, "stable_for_fermi_levels_eV": null, "net_spin_μB": 0, "structure": "One Al lies on a 4-fold site of Si, with 4 O at 1.72 to 1.77 Å. One Si lies between the sites, with 2 O at 1.68 to 1.69 Å, 2 Si at 2.35 to 2.64 Å and 1 Hf at 2.54 Å. An 8-fold site of Hf is empty, 3.55 Å from the Al and 2.08 Å from the Si. Those two atoms are 2.95 Å apart.", "energy_eV": {"HSE06": 15220.683}, "of_which_Kumagai_Oba_correction_eV": 4.031}], "search": {"charges_tried": [-5, -4, -3, -2, -1, 0, 1, 2, 3], "r2SCAN_relaxations_in_the_small_cell": 567, "r2SCAN_relaxations_in_the_main_cell": 69, "HSE06_relaxations": 49}, "host_crystal": {"lattice": "relaxed in r²SCAN", "primitive_cell_Å": ["3.2908 3.2908 2.9857", "-3.2908 -3.2908 2.9857", "3.2908 -3.2908 -2.9857"], "atoms_Å": ["Hf 0.0000 -1.6454 0.7464", "Hf 3.2908 -1.6454 2.2393", "Si 3.2908 -1.6454 -0.7464", "Si 0.0000 -1.6454 3.7321", "O 3.2908 -2.8605 -1.8219", "O 0.0000 -0.4302 4.8076", "O 1.2151 -1.6454 2.6566", "O 2.0756 -1.6454 0.3291", "O 0.0000 -3.7210 1.1637", "O 3.2908 0.4302 1.8219", "O -1.2151 -1.6454 2.6566", "O 4.5059 -1.6454 0.3291"], "static_permittivity_in_r2SCAN_xx_yy_zz": [11.6, 11.6, 11.6], "supercells": {"small": {"atoms": 96, "nearest_image_Å": 11.1}, "main": {"atoms": 180, "nearest_image_Å": 13.7, "matrix": [[3, 1, 1], [-1, 0, 2], [-2, -3, -2]], "k_point": [0.23, -0.23, 0.25]}, "large": {"atoms": 360, "nearest_image_Å": 15.9}}}, "notes_on_the_results": {"notes_with_values_in_HSE06_unless_they_name_another_method": ["Al_Si–Si_Hf(+2) has another spin within 0.1 eV, so its spin is undecided.", "Al_Si–Si_Hf(+1) is metastable: in r²SCAN the same atoms are 2.18 eV lower as another defect, which isn't counted and wasn't itself searched. There: One Al lies 0.38 Å from an 8-fold site of Hf, with 6 O at 1.93 to 2.06 Å. Its largest moments, in μB, are 0.31 on O, 0.31 on O, 0.11 on O and 0.10 on O.", "In r²SCAN, at some Fermi levels, the atoms of Al_Si–Si_Hf are lower as another defect of charge +1, which isn't counted. There: One Al lies 0.38 Å from an 8-fold site of Hf, with 6 O at 1.93 to 2.06 Å. Its largest moments, in μB, are 0.31 on O, 0.31 on O, 0.11 on O and 0.10 on O.", "Al_Si–Si_Hf(+1) has a state in which atoms of the host have joined or left their sites to take the further holes, which isn't counted. It would lie under the less positive charges for a Fermi level below 1.30 eV. The state that is given lies 1.08 eV above it.", "Al_Si–Si_Hf(+2) has a state in which atoms of the host have joined or left their sites to take the further holes, which isn't counted. It would lie under the less positive charges for a Fermi level below 0.63 eV. The state that is given lies 0.53 eV above it.", "Al_Si–Si_Hf(+3) has a state in which atoms of the host have joined or left their sites to take the further holes, which isn't counted. It would lie under the less positive charges for a Fermi level below 0.97 eV.", "Al_Si(-5) has a state in which atoms of the host have left their sites to take the further electrons, which isn't counted. It would lie under the more positive charges for a Fermi level above 7.18 eV.", "Al_Si(-4) has a state in which atoms of the host have left their sites to take the further electrons, which isn't counted. It would lie under the more positive charges for a Fermi level above 7.15 eV.", "Al_Si(+2) has a state in which atoms of the host have joined or left their sites to take the further holes, which isn't counted. It would lie under the less positive charges for a Fermi level below 0.84 eV.", "As the cell gives it, Si_Hf would also take the charge -4 within 0.3 eV of the conduction band. That isn't counted, as those electrons may be the host's own, and so may those of any level as near to that band.", "Si_Hf(-6) has a state in which atoms of the host have left their sites to take the further electrons, which isn't counted. It would lie under the more positive charges for a Fermi level above 7.22 eV.", "Si_Hf(+2) has a state in which atoms of the host have joined or left their sites to take the further holes, which isn't counted. It would lie under the less positive charges for a Fermi level below 0.88 eV. The state that is given lies 0.77 eV above it."]}, "run_times": ["search of many r²SCAN relaxations, four at a time, in the small cell, 11 runs (96 atoms): 1,433 to 3,582 s each on 16 vCPUs (AMD EPYC).", "r²SCAN relaxation, in the main cell, 71 runs: 76 to 683 s each on 8 vCPUs (AMD EPYC, Intel Xeon).", "HSE06 band edges, in the primitive cell (12 atoms): 20 s on 32 vCPUs (AMD EPYC).", "r²SCAN band edges, in the primitive cell, 2 runs (12 atoms): 6 to 15 s each on 32 vCPUs (AMD EPYC).", "HSE06 relaxation, in the main cell, 50 runs: 7 to 43 s each on one H100.", "r²SCAN relaxation, in the large cell, 7 runs: 5 to 18 s each on one H100.", "PBE0 relaxation, in the main cell, 7 runs: 7 to 19 s each on one H100.", "PBE0 band edges, in the primitive cell (12 atoms): 15 s on 32 vCPUs (AMD EPYC)."]}